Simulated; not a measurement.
{"formula": "CaFe3O(PO4)3", "space_group": "P2_1/m", "property": "phonon spectrum", "method": {"name": "harmonic phonons by finite displacements in r²SCAN+U", "program": "The DFT code for the forces and phonopy 4.13 for the interpolation, with our own scripts for the force constants and sums", "known_error": "In our tests of r²SCAN on magnetic insulators, mostly with a U, the highest optical frequency at Γ, without any longitudinal shift, was typically 1% from the measured one and at worst 35% (17 crystals), and the entropy, which lacks the spins' part, up to 22% too low (4)."}, "notes": ["The force constants are from frozen waves at 8 distinct wavevectors, on a superlattice that is at least 12 Å across.", "The LO–TO splitting is from Born charges and ε∞ found by perturbation theory with PBEsol+U, on the crystal as relaxed in PBEsol+U, with a U of 3.5 eV on Fe, so the longitudinal modes and the highest frequency are less sure than the rest.", "The optical frequencies at Γ are without the shift of the longitudinal modes.", "The sums over the modes are given whether or not the crystal survives to each temperature, and leave out anharmonicity, thermal expansion and the spins' part.", "The forces are those of its calculated ferrimagnetic order at 0 K.", "An instability between the calculated wavevectors could be missed, as could a weak one to a uniform strain.", "The Debye temperature is that of a Debye spectrum with the same mean frequency, and can lie far from the usual one, which rests on the sound waves.", "The dispersion's lines are in the reciprocal axes of the conventional cell, and run from Γ up to the wave that doubles the primitive cell. A point with * is interpolated, which is least sure for the lowest branches, and can make a real mode imaginary. At ζ = 0 the longitudinal modes have their shift for that direction. Only the lowest and the highest modes are listed, and … stands for the rest.", "Wavevectors q are in the reciprocal axes of the conventional cell.", "The remaining notes are on the crystal's structure and ground state.", "In our tests on oxides, the gap in r²SCAN with a U missed measured ones by 0.5 eV on average, and was about as often too wide as too narrow.", "r²SCAN+U can choose the wrong magnetic order, or give one to a crystal that really has none."], "caution": "The crystal's structure or ground state is in some doubt; see the notes after the results.", "structure": {"cell": {"a": 7.563, "b": 6.343, "c": 10.166, "beta": 99.98}, "sites": [["Ca", "2e", 0.3407, 0.25, 0.8043], ["Fe", "2a", 0, 0, 0], ["Fe", "2e", 0.3504, 0.25, 0.2016], ["Fe", "2e", 0.7862, 0.25, 0.436], ["P", "2e", 0.217, 0.25, 0.4895], ["P", "2e", 0.6824, 0.25, 0.1124], ["P", "2e", 0.7359, 0.25, 0.7613], ["O", "2e", 0.0257, 0.25, 0.4085], ["O", "2e", 0.1236, 0.25, 0.093], ["O", "2e", 0.3502, 0.25, 0.3938], ["O", "2e", 0.4928, 0.25, 0.0306], ["O", "2e", 0.6387, 0.25, 0.2562], ["O", "2e", 0.7874, 0.25, 0.6238], ["O", "2e", 0.9132, 0.25, 0.8669], ["O", "4f", 0.211, 0.549, 0.9055], ["O", "4f", 0.2479, 0.0606, 0.5865], ["O", "4f", 0.3797, 0.5616, 0.213]], "relaxed_in": "r²SCAN+U (U = 2.5 eV on Fe)", "starting_structure": "a measured one from the Crystallography Open Database"}, "values": {"has_imaginary_modes": false, "highest_frequency_cm-1": 1234, "optical_frequencies_at_gamma_cm-1": [60, 96, 98, 100, 102, 112, 121, 122, 130, 137, 138, 138, 143, 150, 153, 154, 160, 161, 169, 177, 177, 178, 193, 196, 201, 203, 204, 214, 218, 221, 223, 226, 229, 233, 236, 238, 238, 249, 257, 264, 265, 287, 291, 294, 300, 307, 312, 313, 317, 317, 325, 332, 333, 342, 343, 347, 357, 361, 376, 378, 378, 379, 393, 394, 407, 412, 441, 447, 460, 465, 486, 505, 505, 525, 535, 537, 542, 556, 561, 566, 573, 578, 592, 592, 593, 602, 611, 637, 649, 652, 657, 663, 679, 938, 950, 974, 978, 980, 982, 984, 997, 1008, 1019, 1025, 1026, 1038, 1041, 1043, 1050, 1053, 1074, 1084, 1086, 1098, 1103, 1169, 1187], "highest_longitudinal_frequency_at_gamma_cm-1": 1234, "frequencies_at_zone_boundary_cm-1": {"q = (0, 0, 1/2)": [39, 48, 62, 67, 75, 83, 106, 106, 111, 115, 125, 131, 134, 139, 139, 148, 149, 155, 157, 163, 165, 168, 176, 180, 180, 188, 195, 198, 204, 206, 210, 211, 214, 226, 227, 230, 231, 233, 234, 238, 249, 258, 266, 269, 277, 294, 300, 303, 307, 310, 313, 325, 330, 330, 334, 338, 341, 357, 362, 363, 376, 378, 382, 385, 386, 387, 398, 400, 412, 444, 449, 461, 465, 487, 503, 505, 526, 527, 535, 544, 559, 564, 568, 572, 579, 588, 592, 593, 614, 616, 640, 641, 663, 663, 672, 678, 941, 950, 974, 982, 984, 984, 997, 998, 1016, 1024, 1026, 1027, 1038, 1044, 1049, 1052, 1060, 1081, 1085, 1087, 1098, 1102, 1170, 1234], "q = (1/2, 0, 1/2)": [39, 62, 70, 84, 85, 85, 90, 100, 101, 114, 116, 126, 128, 132, 138, 142, 150, 155, 158, 159, 162, 174, 178, 180, 187, 189, 191, 194, 195, 211, 213, 213, 215, 220, 221, 229, 229, 238, 240, 243, 252, 257, 257, 268, 272, 282, 294, 305, 311, 314, 321, 323, 324, 333, 340, 357, 357, 360, 363, 366, 370, 371, 379, 383, 384, 385, 394, 402, 417, 442, 443, 458, 470, 489, 495, 506, 528, 535, 536, 539, 556, 563, 566, 572, 582, 586, 586, 600, 624, 632, 632, 648, 653, 660, 671, 675, 942, 955, 975, 979, 982, 984, 990, 991, 1010, 1014, 1026, 1028, 1043, 1045, 1047, 1047, 1048, 1082, 1083, 1085, 1106, 1147, 1168, 1214], "q = (1/2, 0, 0)": [46, 65, 71, 72, 75, 85, 98, 100, 101, 103, 120, 129, 131, 132, 135, 145, 146, 154, 157, 159, 161, 172, 179, 181, 184, 187, 192, 192, 202, 203, 213, 214, 220, 225, 226, 230, 232, 234, 240, 242, 253, 255, 258, 272, 273, 287, 301, 310, 311, 312, 312, 328, 333, 337, 340, 341, 348, 358, 361, 362, 366, 368, 375, 380, 385, 388, 396, 400, 419, 441, 443, 457, 469, 486, 495, 513, 527, 536, 542, 543, 554, 559, 568, 570, 580, 586, 586, 600, 626, 634, 640, 643, 652, 660, 673, 676, 943, 955, 975, 978, 982, 984, 987, 988, 1012, 1014, 1025, 1026, 1042, 1043, 1046, 1047, 1052, 1074, 1083, 1086, 1138, 1139, 1161, 1202], "q = (1/2, 1/2, 0)": [79, 79, 97, 97, 101, 101, 114, 114, 123, 123, 141, 141, 147, 147, 152, 152, 157, 157, 172, 172, 180, 180, 183, 183, 193, 193, 205, 205, 208, 208, 216, 216, 228, 228, 238, 238, 247, 247, 258, 258, 262, 262, 271, 271, 279, 279, 284, 284, 295, 295, 312, 312, 320, 320, 334, 334, 343, 343, 351, 351, 366, 366, 379, 379, 386, 386, 409, 409, 440, 440, 452, 452, 479, 479, 495, 495, 521, 521, 544, 544, 555, 555, 569, 569, 584, 584, 596, 596, 634, 634, 642, 642, 656, 656, 675, 675, 946, 946, 968, 968, 975, 975, 1004, 1004, 1007, 1007, 1035, 1035, 1049, 1049, 1052, 1052, 1068, 1068, 1096, 1096, 1133, 1133, 1172, 1172], "q = (1/2, 1/2, 1/2)": [80, 80, 97, 97, 106, 106, 116, 116, 124, 124, 136, 136, 145, 145, 152, 152, 162, 162, 172, 172, 174, 174, 186, 186, 201, 201, 204, 204, 209, 209, 214, 214, 227, 227, 232, 232, 244, 244, 253, 253, 260, 260, 270, 270, 274, 274, 288, 288, 296, 296, 314, 314, 324, 324, 340, 340, 344, 344, 355, 355, 366, 366, 375, 375, 393, 393, 404, 404, 443, 443, 452, 452, 479, 479, 493, 493, 520, 520, 535, 535, 562, 562, 566, 566, 584, 584, 598, 598, 631, 631, 643, 643, 656, 656, 675, 675, 945, 945, 968, 968, 975, 975, 1004, 1004, 1008, 1008, 1035, 1035, 1050, 1050, 1053, 1053, 1071, 1071, 1092, 1092, 1132, 1132, 1175, 1175], "q = (0, 1/2, 0)": [88, 88, 92, 92, 99, 99, 111, 111, 134, 134, 141, 141, 146, 146, 157, 157, 162, 162, 172, 172, 173, 173, 185, 185, 193, 193, 202, 202, 213, 213, 217, 217, 223, 223, 242, 242, 250, 250, 253, 253, 263, 263, 274, 274, 282, 282, 287, 287, 304, 304, 313, 313, 318, 318, 322, 322, 336, 336, 350, 350, 366, 366, 376, 376, 382, 382, 404, 404, 447, 447, 453, 453, 478, 478, 505, 505, 522, 522, 541, 541, 559, 559, 570, 570, 587, 587, 596, 596, 609, 609, 653, 653, 659, 659, 670, 670, 947, 947, 968, 968, 975, 975, 1002, 1002, 1013, 1013, 1037, 1037, 1048, 1048, 1062, 1062, 1074, 1074, 1086, 1086, 1134, 1134, 1164, 1164], "q = (0, 1/2, 1/2)": [88, 88, 98, 98, 108, 108, 119, 119, 132, 132, 135, 135, 146, 146, 156, 156, 160, 160, 176, 176, 177, 177, 183, 183, 191, 191, 206, 206, 212, 212, 215, 215, 223, 223, 231, 231, 245, 245, 249, 249, 264, 264, 266, 266, 280, 280, 295, 295, 303, 303, 313, 313, 321, 321, 326, 326, 340, 340, 356, 356, 368, 368, 378, 378, 384, 384, 401, 401, 448, 448, 455, 455, 477, 477, 504, 504, 520, 520, 535, 535, 559, 559, 569, 569, 586, 586, 597, 597, 612, 612, 648, 648, 662, 662, 671, 671, 946, 946, 967, 967, 975, 975, 1002, 1002, 1014, 1014, 1037, 1037, 1053, 1053, 1064, 1064, 1071, 1071, 1082, 1082, 1132, 1132, 1169, 1169]}, "dispersion_cm-1": {"(ζ, 0, 0)": {"ζ = 0": [0, 0, 0, 60, 96, 97, 100, 102, 111, 121, 122, 130, 137, 138, 138, 143, 150, "…", 1098, 1103, 1145, 1169, 1187], "ζ = 1/4*": [38, 44, 53, 62, 76, 95, 101, 101, 109, 117, 120, 122, 131, 136, 138, "…", 1086, 1124, 1144, 1163, 1196], "ζ = 1/2": [46, 65, 71, 72, 75, 85, 98, 100, 101, 103, 120, 129, 131, 132, 135, "…", 1086, 1138, 1139, 1161, 1202]}, "(0, ζ, 0)": {"ζ = 0": [0, 0, 0, 60, 96, 100, 100, 102, 112, 121, 122, 130, 137, 138, 138, 143, 150, "…", 1098, 1103, 1123, 1169, 1187], "ζ = 1/4*": [44, 51, 84, 96, 96, 106, 112, 116, 121, 126, 129, 133, 139, 144, 147, "…", 1092, 1110, 1136, 1162, 1179], "ζ = 1/2": [88, 88, 92, 92, 99, 99, 111, 111, 134, 134, 141, 141, 146, 146, 157, 157, 162, 162, 172, 172, 173, 173, 185, 185, 193, 193, 202, 202, 213, 213, "…", 1062, 1062, 1074, 1074, 1086, 1086, 1134, 1134, 1164, 1164]}, "(0, 0, ζ)": {"ζ = 0": [0, 0, 0, 60, 97, 97, 100, 102, 111, 121, 122, 130, 137, 138, 138, 143, 150, "…", 1086, 1098, 1103, 1169, 1230], "ζ = 1/4*": [25, 29, 58, 61, 84, 87, 102, 104, 111, 112, 127, 133, 136, 137, 138, "…", 1087, 1098, 1103, 1169, 1232], "ζ = 1/2": [39, 48, 62, 67, 75, 83, 106, 106, 111, 115, 125, 131, 134, 139, 139, "…", 1087, 1098, 1102, 1170, 1234]}}, "density_of_states": {"bin_width_cm-1": 100, "percent_of_modes": [4, 18, 17, 16, 7, 11, 7, 0, 0, 6, 11, 3, 0]}, "mean_frequency_cm-1": 471, "mean_frequency_by_element_cm-1": {"Ca": 191, "Fe": 253, "P": 643, "O": 504}, "debye_temperature_of_the_mean_frequency_K": 904, "widest_gap_cm-1": 256, "branch_groups": [{"branches": 76, "range_cm-1": [0, 513], "kinetic_energy_percent": {"O": 61, "Fe": 23}}, {"branches": 20, "range_cm-1": [519, 682], "kinetic_energy_percent": {"O": 73, "P": 23}}, {"branches": 2, "range_cm-1": [938, 955], "kinetic_energy_percent": {"O": 71, "P": 28}}, {"branches": 20, "range_cm-1": [964, 1152], "kinetic_energy_percent": {"O": 71, "P": 29}}, {"branches": 2, "range_cm-1": [1158, 1234], "kinetic_energy_percent": {"O": 64, "P": 36}}], "zero_point_energy_meV_per_atom": 87.7, "vibrational_free_energy_meV_per_atom": {"50 K": 88, "100 K": 86, "200 K": 79, "298 K": 65, "600 K": -9, "1000 K": -160}, "vibrational_entropy_J_per_K_mol_atoms": {"50 K": 0.9, "100 K": 3.8, "200 K": 10.5, "298 K": 16.5, "600 K": 30.1, "1000 K": 41.7}, "isochoric_heat_capacity_J_per_K_mol_atoms": {"50 K": 2.2, "100 K": 6.6, "200 K": 13.0, "298 K": 16.7, "600 K": 21.8, "1000 K": 23.6}, "isochoric_specific_heat_at_298_K_J_per_g_K": 0.657, "mean_on_site_force_constant_N_per_m": {"Ca": 99, "Fe": 269, "P": 1000, "O": 336}, "rms_displacement_along_one_axis_at_298_K_Å": {"Ca": 0.09, "Fe": 0.074, "P": 0.071, "O": 0.097}, "rms_displacement_along_one_axis_at_0_K_Å": {"Ca": 0.05, "Fe": 0.04, "P": 0.04, "O": 0.059}, "rms_displacement_by_axis_at_298_K_Å": {"Ca": {"a": 0.095, "b": 0.087, "c": 0.089}, "Fe": {"a": 0.079, "b": 0.066, "c": 0.076}, "P": {"a": 0.079, "b": 0.064, "c": 0.068}, "O": {"a": 0.104, "b": 0.094, "c": 0.094}}}, "ground_state": {"method": "r²SCAN+U", "program": "dft", "energy_above_hull_meV_per_atom": 0, "magnetic_order": "ferrimagnetic", "kind_of_order_is_decided_in_this_method": false}, "notes_on_the_results": {"notes": ["The zone's boundary is listed only where a wave doubles the cell. The softest mode there has 63% of its kinetic energy on O and 22% on Fe, and moves the atoms mostly along b. O moves furthest.", "The remaining notes are on the crystal's structure and ground state.", "The magnetic order is undecided, since the lowest states are too close to rank with confidence."]}, "run_times": {"this_property": ["r²SCAN+U single point, 313 runs (spin-polarised): from 44 s (40 atoms, 64 k-points) to 3.6 min (80 atoms, 32 k-points) on 16 vCPUs (AMD EPYC), summing to 9.5 h.", "PBEsol+U single point (40 atoms, 18 k-points, spin-polarised): 33 s on 4 vCPUs (AMD EPYC).", "PBEsol+U single point (40 atoms, 80 k-points, spin-polarised): 25 s on 16 vCPUs (AMD EPYC).", "PBEsol+U relaxation (40 atoms, 18 k-points, spin-polarised, 6 steps): 21 s on 16 vCPUs (AMD EPYC).", "PBEsol+U single point with band energies, 5 runs (40 atoms, 80 k-points, spin-polarised): from 30 s (bands at 10 k-points) to 72 s (bands at 72 k-points) on 16 vCPUs (AMD EPYC), summing to 3.9 min.", "PBEsol+U DFPT permittivity and Born charges with their ground state (40 atoms, 36 k-points, further k-points of its own for the field's response, spin-polarised): 3.4 min on 16 vCPUs (AMD EPYC).", "phonopy, phonon spectrum and thermal properties from given force constants (40 atoms): 13 s on 4 vCPUs (AMD EPYC).", "phonopy, phonon density of states from given force constants (40 atoms): 6 s on 4 vCPUs (AMD EPYC).", "phonopy, phonon dispersion from given force constants (40 atoms): 3 s on 4 vCPUs (AMD EPYC).", "Together these used 154 vCPU-hours."]}}